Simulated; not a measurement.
{"subject": "β-Ga₂O₃ with Sn on 8.33% of the Ga sites (3.2×10²¹ cm⁻³)", "series": ["Dopants on 8.33% of the Ga sites of β-Ga₂O₃ (3.2×10²¹ cm⁻³)", "Sn on Ga in β-Ga₂O₃"], "host": {"name": "β-Ga₂O₃", "space_group": "C2/m", "conventional_vectors_ang": {"a": [12.256, 0.0, 0.005], "b": [0.0, 3.04, 0.0], "c": [-1.389, 0.0, 5.641]}, "about": "Its lattice was relaxed beforehand in our DFT code, with r²SCAN.", "conduction_edge_at": "Γ", "valence_edge_at": "a point 0.70 Å⁻¹ from Γ"}, "cell": {"about": "One neutral dopant in a periodic cell with the undoped lattice, so the dopants form an ordered array, all of them substitutional, with no pairs, clusters or compensating defects. It doesn't show whether so much can be dissolved, or how much of it would be active in a real sample. In particular, one neutral dopant can't form a negative DX centre by taking another's electron.", "formula": "Ga11O18Sn", "nearest_dopants_apart_ang": 5.8, "vectors_ang": [[-1.389, 0.0, 5.641], [6.128, 4.56, 0.002], [-6.128, 4.56, -0.002]]}, "structure": {"method": "r²SCAN in VASP 6.6.1 (our patched build), on a k-mesh of 4×4×4, shifted off Γ, with our own optimiser. PBEsol first relaxed 12 starts with no symmetry in a cell of 60 atoms: the dopant on each of the 2 distinct sites, and on the best one or two, with its neighbours moved out or in, with a bond broken in either of two ways, and shaken. r²SCAN then relaxed the lowest few there, each with the symmetry that it nearly had, and the best once more with no symmetry and a bond stretched. The lowest, and up to three others that might be lower at this concentration, were then relaxed in this cell. A form with less symmetry is taken only if it's lower by about 0.03 eV. In r²SCAN, a dopant whose valence differs from the replaced atom's began with a moment, and unless one is given lost it, or was lower without it. A hybrid's own relaxation, which wasn't run, might trap a carrier that this leaves free.", "site": "Ga 4i, beside 6 O", "point_group": "m", "keeps_the_site's_symmetry": true, "dopant's_move_ang": 0.05, "bonds_ang": ["O 2.034", "O 2.040", "O 2.040", "O 2.092", "O 2.125", "O 2.125"], "the_replaced_atom's_bonds_ang": ["O 1.938", "O 1.945", "O 1.945", "O 2.012", "O 2.073", "O 2.073"], "atoms_near_the_dopant_ang": ["Sn 0.000 0.000 0.000", "O 2.012 0.000 0.301", "O -0.431 1.619 1.165", "O -0.431 -1.618 1.165", "O -1.947 0.000 -0.764", "O 0.176 1.552 -1.440", "O 0.176 -1.552 -1.440"], "other_forms": [{"energy_over_it_eV": 0.63, "site": "Ga 4i, beside 4 O", "point_group": "m", "keeps_the_site's_symmetry": true, "dopant's_move_ang": 0.02, "bonds_ang": ["O 1.960", "O 1.983", "O 1.983", "O 1.990"]}]}, "lattice_strain": {"method": "r²SCAN in VASP 6.6.1 (our patched build): the doped cell's stress, less the undoped cell's and corrected for the plane waves' cutoff and the forces left on its atoms, over the host's stiffness. This is the strain that would free the cell, to first order, averaged over the dopant's orientations. It includes the free carriers' own effect. The bands below are at the undoped lattice, and the gap's further change is the undoped host's under this strain, in r²SCAN.", "known_error": "Against measured lattices, for 17 dopants in Si, Ge, diamond, GaAs, GaSb and two oxides, the median error in the strain over the dopants' density was 0.25 Å³, or 9%, with every sign right, which passed our check. In those oxides, Nb's in SrTiO₃ was 1% too large, and Sn's in In₂O₃ 37% too small. It has no layered host.", "mean_linear_strain_percent": 1.34, "by_axis_percent": {"along a": 1.531, "along b": 1.384, "normal to a and b": 1.104}, "linear_strain_over_the_dopants'_density_ang3": 4.22, "gap's_further_change_eV": -0.32}, "bands": {"method": "Each method is a self-consistent run in VASP 6.6.1 (our patched build) on the structure above, with a Gaussian smearing of 0.08 eV and no spin–orbit coupling. Our own script unfolds its orbitals by projecting them on the host's Bloch states. A doped cell's band edge is where most of the weight of the host's edge state has gone, so the dopant's own states may lie in the gap beyond it. Where the dopant splits degenerate states, an edge or valley is the mean of those that fold onto one k-point of the cell. Changes are from the same cell with no dopant, and an edge's own shift is against the mean potential at the cores of the host's atoms beyond the dopant's neighbours. A share on an atom is that of the weight within all the atoms' spheres. Carriers count as free where over half of their orbital (or 35%, if that gives a whole number of them) lies on the host's few states nearest the edge, or nearly all on its nearest dozen, and the edge itself holds some. Two filled orbitals that share one such state evenly count as one. The plane waves reach 430 eV, with the PAW files Ga_d_GW, O_GW and Sn_d. The undoped host's Fermi surface for that many carriers comes from fine k-meshes of its primitive cell, in the same method, at 0 K, and gives the rigid bands' values. The unfolded band's shift and slope at one pair of k-points then give the values with the dopant, and those with the same carriers in a uniform background in its place. Those points lie away from the array's Bragg planes, on HSE06's surface for the nearest of 0.5, 1, 2 or 3 carriers in the cell. An ordered array also slows an orbital just by mixing in the host's states that it folds nearby, as a random alloy wouldn't. So the slope is divided by that which the same mixture of up to 14 of the nearest would have in the rigid bands. The Fermi level and the edges keep the array's repulsion between those states, except among nearly level ones, whose mean is taken. The optical mass is ne²/ε₀ωp², with ωp unscreened, so a measured plasma edge lies lower by about √ε∞. It has no enhancement by phonons. None of these functionals has the carriers' dynamical screening, which narrows a real doped crystal's gap, and only the hybrid has part of their exchange. The absorption edge is the lowest vertical transition that the carriers don't block, whether or not it's allowed, with no excitons or band tails. The band that holds no carriers is taken to shift as its edge does. The array folds host states near the conduction edge onto each other, and the dopant's self-consistent potential mixes them. The scattering potential is the root-mean-square matrix element between those that first become nearly level, about 1.74 eV from the edge and 0.87 Å⁻¹ apart, times the cell's volume. Where a second band is nearly level at the same wavevector, the mean includes the element with it too, which may be zero by symmetry. In the Born approximation the rate of scattering between them goes as its square. It isn't a mobility, and says nothing of scattering between other states. It's left out where the dopant mixes them strongly with further levels.", "known_error": "The masses missed our check against measured plasma energies: for 10 pairs of host and dopant, HSE06's median error was 32%, and the meta-GGAs' 19 to 34%. In HSE06, Mo in In₂O₃ got no mass, and counts as a miss. P in Ge was within 1%, Sn in In₂O₃ about 10% too light, C in GaAs 45% too heavy, and Nb in SrTiO₃ 65% too light. Two labs' masses for Al in ZnO themselves differ by a factor of 1.8. The rise of the absorption edge, or of the Fermi level over the valence edge, missed our check: for 10 donors in oxides and GaN, HSE06's was always above the measured one, by a median of 0.24 eV, or 82%, and the meta-GGAs' by 0.23 to 0.29 eV. It had the right order in 39 of the 41 pairs of one lab's samples that differ by over 0.05 eV. The gap's narrowing by carriers missed our check: for Si in β-Ga₂O₃ and Zn in GaAs, HSE06 gave only about 12% of that inferred from measurements, and the meta-GGAs about 5%. In our tests on F in ZnO and Al in Si, a cutoff of 620 eV with finer grids moved the meta-GGAs' change of gap, Fermi level and mass by at most 1%. For Al in 54 atoms of Si, a finer k-mesh moved HSE06's by 3%, 1% and under 1%. The array's shape matters. For 147 dopants in two shapes of cell, scaled to one concentration, r²SCAN's change of gap differed by a median of 0.012 eV (28% of it), and for one in ten by over 0.04 eV, or more than its own size. Between two shapes of cell, for 120 donors and acceptors in r²SCAN, the dopant's effect on the Fermi level differed by a median of 0.006 eV (2% of its depth), and for one in ten by over 0.04 eV (9%). Its effect on the mass differed by under 4% of the mass for nine in ten.", "HSE06, a screened hybrid": {"k_mesh": "3×3×3, through Γ", "spin": "It was run without spin.", "outcome": "Each dopant gives 1 free electron to the host's conduction band, or 3.2×10²¹ cm⁻³.", "undoped_gap_eV": 4.151, "gap_change_eV": -0.424, "conduction_edge": {"shift_eV": -0.552, "weight_kept_percent": 97, "on_the_dopant_percent": 11.0}, "valence_edge": {"shift_eV": -0.129, "weight_kept_percent": 95, "on_the_dopant_percent": 0.2}, "free_electrons": {"with_the_dopant": {"fermi_level_above_the_conduction_edge_eV": 1.962, "fermi_level_above_the_valence_edge_eV": 5.69, "absorption_edge's_rise_eV": 1.561, "optical_mass_in_electron_masses": 0.553, "unscreened_plasma_energy_eV": 2.81}, "undoped_in_a_uniform_background": {"gap_change_eV": -0.297, "fermi_level_above_the_conduction_edge_eV": 2.039, "absorption_edge's_rise_eV": 1.765, "optical_mass_in_electron_masses": 0.538, "unscreened_plasma_energy_eV": 2.85}, "undoped_with_rigid_bands": {"fermi_level_above_the_conduction_edge_eV": 1.933, "absorption_edge's_rise_eV": 1.955, "optical_mass_in_electron_masses": 0.563, "optical_mass_by_axis": {"along a": 0.589, "along b": 0.556, "normal to a and b": 0.545}, "unscreened_plasma_energy_eV": 2.79, "states_at_the_fermi_level_per_eV_cm3": 3.4e+21}}, "band_at_the_fermi_surface": {"slope_over_the_undoped_band's": 1.02, "with_only_the_seven_nearest_put_down_to_the_array": 1.0, "with_the_array's_own_slowing": 0.95, "weight_kept_percent": 88, "on_the_dopant_percent": 15.0, "mostly_in_its_shell": "s", "on_the_replaced_atom_when_undoped_percent": 4.1}, "scattering_potential_for_electrons_eV_ang3": 79.0, "notes": ["The dopant's effect on the Fermi level's depth is uncertain, as another method's note shows."]}, "r²SCAN, a meta-GGA": {"k_mesh": "6×6×6, shifted off Γ", "spin": "It was run without spin.", "outcome": "Each dopant gives 1 free electron to the host's conduction band, or 3.2×10²¹ cm⁻³.", "undoped_gap_eV": 2.965, "gap_change_eV": -0.151, "conduction_edge": {"shift_eV": -0.278, "weight_kept_percent": 98, "on_the_dopant_percent": 9.2}, "valence_edge": {"shift_eV": -0.128, "weight_kept_percent": 95, "on_the_dopant_percent": 0.2}, "free_electrons": {"with_the_dopant": {"fermi_level_above_the_conduction_edge_eV": 1.848, "fermi_level_above_the_valence_edge_eV": 4.662, "absorption_edge's_rise_eV": 1.709, "optical_mass_in_electron_masses": 0.607, "unscreened_plasma_energy_eV": 2.68}, "undoped_in_a_uniform_background": {"gap_change_eV": -0.043, "fermi_level_above_the_conduction_edge_eV": 1.909, "absorption_edge's_rise_eV": 1.877, "optical_mass_in_electron_masses": 0.59, "unscreened_plasma_energy_eV": 2.72}, "undoped_with_rigid_bands": {"fermi_level_above_the_conduction_edge_eV": 1.895, "absorption_edge's_rise_eV": 1.907, "optical_mass_in_electron_masses": 0.592, "optical_mass_by_axis": {"along a": 0.623, "along b": 0.583, "normal to a and b": 0.573}, "unscreened_plasma_energy_eV": 2.72, "states_at_the_fermi_level_per_eV_cm3": 3.6e+21}, "rigid_bands'_change_with_spin_orbit_coupling": {"fermi_level's_depth_eV": 0.0, "optical_mass_percent": 0}}, "band_at_the_fermi_surface": {"slope_over_the_undoped_band's": 0.97, "with_only_the_seven_nearest_put_down_to_the_array": 0.96, "with_the_array's_own_slowing": 0.92, "weight_kept_percent": 89, "on_the_dopant_percent": 13.0, "mostly_in_its_shell": "s", "on_the_replaced_atom_when_undoped_percent": 4.0}, "scattering_potential_for_electrons_eV_ang3": 59.0, "notes": ["The dopant's effect on the Fermi level's depth is uncertain. Against the uniform background it's -0.06 eV by the sampled k-points, but -0.10 eV by the two cells' own k-meshes, of a depth of 1.85 eV."]}, "TASK, a meta-GGA made for band gaps": {"k_mesh": "6×6×6, shifted off Γ", "spin": "It was run without spin.", "outcome": "Each dopant gives 1 free electron to the host's conduction band, or 3.2×10²¹ cm⁻³.", "undoped_gap_eV": 4.06, "gap_change_eV": -0.253, "conduction_edge": {"shift_eV": -0.378, "weight_kept_percent": 97, "on_the_dopant_percent": 10.0}, "valence_edge": {"shift_eV": -0.125, "weight_kept_percent": 95, "on_the_dopant_percent": 0.2}, "free_electrons": {"with_the_dopant": {"fermi_level_above_the_conduction_edge_eV": 1.737, "fermi_level_above_the_valence_edge_eV": 5.544, "absorption_edge's_rise_eV": 1.489, "optical_mass_in_electron_masses": 0.621, "unscreened_plasma_energy_eV": 2.65}, "undoped_in_a_uniform_background": {"gap_change_eV": -0.112, "fermi_level_above_the_conduction_edge_eV": 1.837, "absorption_edge's_rise_eV": 1.73, "optical_mass_in_electron_masses": 0.592, "unscreened_plasma_energy_eV": 2.72}, "undoped_with_rigid_bands": {"fermi_level_above_the_conduction_edge_eV": 1.813, "absorption_edge's_rise_eV": 1.818, "optical_mass_in_electron_masses": 0.596, "optical_mass_by_axis": {"along a": 0.646, "along b": 0.576, "normal to a and b": 0.571}, "unscreened_plasma_energy_eV": 2.71, "states_at_the_fermi_level_per_eV_cm3": 3.6e+21}}, "band_at_the_fermi_surface": {"slope_over_the_undoped_band's": 0.96, "with_only_the_seven_nearest_put_down_to_the_array": 0.94, "with_the_array's_own_slowing": 0.87, "weight_kept_percent": 84, "on_the_dopant_percent": 17.0, "mostly_in_its_shell": "s", "on_the_replaced_atom_when_undoped_percent": 4.1}, "scattering_potential_for_electrons_eV_ang3": 78.0, "notes": ["The dopant's effect on the Fermi level's depth is uncertain. Against the uniform background it's -0.10 eV by the sampled k-points, but -0.16 eV by the two cells' own k-meshes, of a depth of 1.74 eV."]}, "LAK, a meta-GGA made for gaps and bonding": {"k_mesh": "6×6×6, shifted off Γ", "spin": "It was run without spin.", "outcome": "Each dopant gives 1 free electron to the host's conduction band, or 3.2×10²¹ cm⁻³.", "undoped_gap_eV": 3.246, "gap_change_eV": -0.126, "conduction_edge": {"shift_eV": -0.257, "weight_kept_percent": 98, "on_the_dopant_percent": 9.6}, "valence_edge": {"shift_eV": -0.131, "weight_kept_percent": 94, "on_the_dopant_percent": 0.2}, "free_electrons": {"with_the_dopant": {"fermi_level_above_the_conduction_edge_eV": 1.837, "fermi_level_above_the_valence_edge_eV": 4.957, "absorption_edge's_rise_eV": 1.72, "optical_mass_in_electron_masses": 0.598, "unscreened_plasma_energy_eV": 2.7}, "undoped_in_a_uniform_background": {"gap_change_eV": -0.023, "fermi_level_above_the_conduction_edge_eV": 1.889, "absorption_edge's_rise_eV": 1.876, "optical_mass_in_electron_masses": 0.584, "unscreened_plasma_energy_eV": 2.74}, "undoped_with_rigid_bands": {"fermi_level_above_the_conduction_edge_eV": 1.88, "absorption_edge's_rise_eV": 1.889, "optical_mass_in_electron_masses": 0.585, "optical_mass_by_axis": {"along a": 0.612, "along b": 0.577, "normal to a and b": 0.569}, "unscreened_plasma_energy_eV": 2.73, "states_at_the_fermi_level_per_eV_cm3": 3.6e+21}}, "band_at_the_fermi_surface": {"slope_over_the_undoped_band's": 0.98, "with_only_the_seven_nearest_put_down_to_the_array": 0.97, "with_the_array's_own_slowing": 0.93, "weight_kept_percent": 91, "on_the_dopant_percent": 13.0, "mostly_in_its_shell": "s", "on_the_replaced_atom_when_undoped_percent": 4.0}, "scattering_potential_for_electrons_eV_ang3": 57.0, "notes": ["The dopant's effect on the Fermi level's depth is uncertain. Against the uniform background it's -0.05 eV by the sampled k-points, but -0.09 eV by the two cells' own k-meshes, of a depth of 1.84 eV."]}, "agreement": "The methods agree on the number of free carriers. At the undoped lattice the gap narrows in HSE06, r²SCAN, TASK and LAK. Against the rigid bands', the optical mass changes by no more than 8% in HSE06, r²SCAN, TASK and LAK."}, "run_times": ["PBEsol relaxation of a doped cell in VASP, 12 runs (60 atoms): 178 to 523 s each on 8 vCPUs (AMD EPYC, Intel Xeon).", "r²SCAN relaxation of a doped cell in VASP, 3 runs (60 atoms): 1,528 to 1,923 s each on 32 vCPUs (AMD EPYC, Intel Xeon).", "r²SCAN relaxation of a doped cell in VASP, 2 runs (30 atoms): 792 to 917 s each on 16 vCPUs (AMD EPYC).", "r²SCAN bands of the doped cell in VASP (30 atoms): 865 s on 16 vCPUs (AMD EPYC).", "r²SCAN stress of the doped cell in VASP (30 atoms): 1,437 s on 16 vCPUs (AMD EPYC).", "r²SCAN stress of the undoped cell in VASP (30 atoms): 1,010 s on 16 vCPUs (AMD EPYC).", "r²SCAN bands of the undoped cell in VASP (30 atoms): 907 s on 16 vCPUs (AMD EPYC).", "r²SCAN bands of the undoped cell with carriers in a uniform background in VASP (30 atoms): 918 s on 16 vCPUs (AMD EPYC).", "TASK bands of the doped cell in VASP (30 atoms): 2,553 s on 16 vCPUs (AMD EPYC).", "TASK bands of the undoped cell in VASP (30 atoms): 1,101 s on 16 vCPUs (AMD EPYC).", "TASK bands of the undoped cell with carriers in a uniform background in VASP (30 atoms): 1,721 s on 16 vCPUs (AMD EPYC).", "LAK bands of the doped cell in VASP (30 atoms): 883 s on 16 vCPUs (AMD EPYC).", "LAK bands of the undoped cell in VASP (30 atoms): 1,104 s on 16 vCPUs (AMD EPYC).", "LAK bands of the undoped cell with carriers in a uniform background in VASP (30 atoms): 775 s on 16 vCPUs (AMD EPYC).", "HSE06 bands of the doped cell in VASP (30 atoms): 4,495 s on 32 vCPUs (AMD EPYC).", "HSE06 bands of the undoped cell in VASP (30 atoms): 2,550 s on 32 vCPUs (AMD EPYC).", "HSE06 bands of the undoped cell with carriers in a uniform background in VASP (30 atoms): 2,857 s on 32 vCPUs (AMD EPYC)."]}